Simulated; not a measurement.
{"material": "amorphous SiO₂/largely crystalline HfO₂ with an oxide layer of 75% Rb and 25% U", "family": "dipole layers between amorphous silica and largely crystalline hafnia", "design": {"dopant": "Rb", "codopant": "U", "share": 25}, "added_cations_1e14_per_cm2": {"Rb": 5.44, "U": 1.81}, "method": "Learned potentials made this structure. NEP89 quenched the two films, and PET-MAD relaxed them, and then, with every mass set to 25 u, melted the middle of the stack at 5000 K, held it at 3200 K for 4.5 ps, cooled it to 1400 K in 9 ps and then to 100 K, and relaxed it. r²SCAN at 500 eV (PAW, Γ point, dipole correction) then relaxed it for up to 12 steps, towards 0.12 eV/Å. Atoms tagged 0 stayed where the potentials put them, and those tagged 2 moved as one body. The undoped stacks' and crystalline oxides' values were calculated beforehand in the DFT code, with the same PAW files. A threshold shift is the vacuum step of a blank, which is the same stack with a layer of HfO₂, less this stack's.", "check_against_measurements": "This method missed its check: for six elements, differences between mean shifts were 0.32 V off, where 0.25 was allowed and predicting no change gives 0.44. That supports a large change's direction, and not its size. The other quantities are unchecked. No measured shift was compared for Rb. No measured shift was compared for U.", "limits": "There is no silicon channel, gate metal or fixed charge, and the layer was put at the interface by hand. The potentials have no explicit long-range electrostatics. PET-MAD's energies favour large dipoles more than r²SCAN's do, so it probably exaggerates differences between layers. The slab's free faces can set its gap. The melt's height is fixed by an assumed volume for each oxide, which the added thickness mostly repeats.", "note": "This is one small glass. Its step scatters from glass to glass by 0.6 to 1.2 V, depending on the layer, so only the mean of many is a prediction. A state's shares are as the DFT code divides it among the atoms, and another division would give other shares.", "zero_of_the_shifts": "The blank only adds HfO₂ to HfO₂, which should shift nothing, yet its vacuum step lies 0.26 ± 0.05 V from that of the stack with no layer, for an unknown cause. So the zero of these shifts is unsure by about that much, and those from the blank were mostly more negative than the measured ones.", "threshold_shift_of_all_cells_V": {"mean": -1.321, "standard_error": 0.109, "cells": 113, "mean_from_the_stack_with_no_layer": -1.048}, "r2SCAN": {"vacuum_step_hafnia_less_silica_eV": -0.372, "slab_gap_eV": 1.638, "highest_filled_state_shares": {"O": 0.95, "Si": 0.0, "Hf": 0.04, "Rb": 0.01, "U": 0.0}, "lowest_empty_state_shares": {"O": 0.08, "Si": 0.0, "Hf": 0.0, "Rb": 0.0, "U": 0.92}, "threshold_shift_V": -1.148, "largest_force_left_eV_per_angstrom": 0.279, "dopants": {"Rb": {"effective_coordination_number": 6.35, "oxygen_bond_angstrom": 2.899, "share_of_its_oxygens_on_Si": 0.55, "share_of_its_oxygens_on_Hf": 0.35}, "U": {"effective_coordination_number": 3.86, "oxygen_bond_angstrom": 1.994, "share_of_its_oxygens_on_Si": 0.11, "share_of_its_oxygens_on_Hf": 0.56}}, "Si_O_Si_bridges": 45, "oxygens_on_one_Si": 6, "O_O_bonds": 0}, "structure_from_the_learned_potentials": {"cell_angstrom": [10.5, 10.5, 30.0], "elements": "O Si O Si O O O Si O O Si Si O O Si Si O Si O Si O O O O O O Si O O Si Si O Si O O O O O O O O O Si O Si Si Si Si O O O O O O O O Si Si O O O O Si Si O O Si O O O O Si O O Hf O Hf O O O O O O O Hf Hf O Hf O O O O O O O O O O O Hf O Hf O O O Hf Hf O Hf O Hf O O O O Hf O O O O O Hf Hf Hf O Hf O Hf O O O O O Hf Hf O Hf Hf Hf O Hf O Hf O O O Rb Rb O O O U Rb U O O Rb Rb O O Rb", "tags": "10011010111001110001011000111001110010000001100101111000100010110011111012112111111111122212211122222221211122212221212122211111222121122221112211111111111111111", "positions_angstrom": [[5.744, 0.77, 12.395], [8.084, 5.656, 6.792], [2.458, 1.23, 7.988], [0.139, 1.31, 12.203], [4.076, 6.124, 10.138], [4.621, 7.228, 5.697], [2.368, 2.826, 10.098], [8.967, 0.831, 7.376], [3.856, 6.925, 12.604], [6.645, 8.752, 11.132], [2.566, 3.151, 11.67], [7.81, 8.662, 6.993], [7.625, 8.585, 8.626], [8.381, 6.807, 10.811], [3.059, 6.19, 11.403], [7.328, 9.589, 9.898], [8.011, 5.58, 8.42], [2.859, 3.557, 5.959], [8.404, 7.239, 6.465], [7.673, 7.725, 11.892], [5.014, 1.647, 7.434], [10.073, 0.274, 13.315], [7.114, 3.0, 11.88], [6.356, 9.006, 6.361], [0.539, 3.223, 8.156], [4.599, 8.04, 8.16], [6.516, 1.666, 11.213], [9.073, 4.463, 10.613], [6.629, 6.768, 12.71], [5.016, 5.669, 6.111], [3.93, 6.607, 8.586], [7.558, 0.642, 10.529], [1.224, 7.375, 9.402], [2.369, 4.776, 11.851], [9.648, 1.973, 6.427], [4.716, 5.544, 7.689], [0.605, 0.409, 10.933], [10.43, 6.488, 9.144], [6.643, 5.344, 6.027], [5.637, 10.237, 8.95], [2.336, 6.854, 8.344], [2.965, 3.714, 7.57], [6.07, 1.26, 8.581], [4.006, 2.811, 12.262], [5.249, 7.128, 13.469], [10.417, 3.417, 6.638], [4.815, 8.59, 6.631], [9.001, 9.633, 13.988], [9.85, 0.458, 8.67], [9.028, 9.286, 10.425], [7.477, 10.305, 14.175], [1.535, 2.173, 12.542], [1.842, 7.188, 10.932], [3.967, 4.629, 5.364], [7.546, 1.38, 7.934], [0.984, 8.976, 9.236], [5.909, 10.286, 13.76], [3.644, 0.997, 6.846], [3.87, 9.921, 6.416], [9.304, 4.615, 6.407], [4.245, 7.11, 16.928], [1.226, 3.705, 5.655], [8.988, 5.828, 9.71], [8.57, 3.755, 12.024], [8.76, 9.914, 6.588], [3.258, 1.998, 5.599], [10.314, 9.983, 9.83], [5.273, 8.769, 13.717], [5.679, 2.172, 9.905], [9.743, 9.141, 15.273], [9.594, 2.488, 12.052], [2.073, 2.758, 8.522], [9.886, 5.171, 19.21], [3.323, 9.183, 22.814], [8.589, 3.691, 18.85], [6.486, 7.97, 18.884], [1.571, 8.069, 23.1], [1.573, 7.828, 21.061], [10.404, 2.653, 18.852], [6.789, 2.472, 18.861], [1.627, 0.067, 20.924], [1.566, 5.323, 20.583], [5.068, 2.618, 20.94], [1.699, 4.348, 17.187], [3.352, 1.266, 20.439], [3.287, 6.391, 20.529], [4.9, 0.627, 14.73], [10.322, 0.156, 24.203], [8.57, 4.254, 24.629], [5.069, 4.253, 24.636], [3.259, 10.342, 18.845], [8.573, 1.448, 24.578], [1.574, 9.508, 24.626], [4.986, 7.896, 20.982], [5.074, 5.371, 20.723], [3.465, 5.13, 18.866], [10.321, 9.184, 22.813], [8.57, 9.506, 24.629], [5.071, 6.696, 24.579], [3.323, 5.403, 24.205], [10.318, 1.406, 22.618], [3.323, 0.153, 24.205], [1.568, 6.698, 24.572], [7.104, 5.029, 19.35], [1.567, 1.449, 24.575], [10.376, 1.205, 20.348], [10.383, 6.649, 20.447], [8.554, 0.221, 20.281], [6.822, 0.154, 24.205], [3.324, 3.934, 22.814], [8.57, 2.818, 23.103], [8.546, 7.424, 20.951], [6.817, 3.935, 22.815], [3.323, 1.407, 22.623], [5.072, 9.504, 24.632], [1.627, 3.898, 19.139], [6.816, 6.657, 22.623], [1.621, 2.572, 20.881], [6.819, 9.185, 22.813], [0.352, 0.089, 18.723], [10.321, 6.656, 22.618], [8.57, 8.069, 23.102], [6.82, 5.403, 24.207], [1.579, 9.205, 19.452], [3.363, 2.641, 18.957], [4.685, 2.517, 14.108], [3.43, 3.44, 15.182], [4.827, 8.959, 19.261], [1.574, 4.256, 24.628], [3.322, 6.657, 22.621], [5.075, 1.447, 24.581], [5.217, 6.013, 14.641], [8.573, 6.695, 24.573], [5.187, 3.939, 19.25], [6.729, 6.691, 20.42], [10.322, 3.932, 22.814], [5.071, 8.067, 23.104], [1.573, 2.818, 23.101], [10.322, 5.404, 24.202], [0.145, 7.867, 18.936], [6.965, 1.327, 20.525], [8.582, 2.75, 20.878], [5.07, 2.816, 23.105], [6.82, 1.409, 22.621], [3.17, 7.83, 19.13], [5.306, 0.098, 20.319], [0.609, 4.042, 14.59], [8.56, 9.45, 17.732], [6.43, 3.24, 14.688], [5.396, 4.511, 17.111], [8.43, 4.031, 16.784], [3.565, 5.437, 16.442], [1.963, 1.333, 16.767], [7.153, 4.91, 15.401], [8.565, 4.577, 13.405], [8.708, 8.407, 12.932], [1.753, 8.596, 14.034], [10.328, 6.59, 16.687], [7.762, 6.562, 15.793], [2.228, 6.236, 15.299], [3.468, 10.069, 10.437]]}, "structure_after_r2SCAN": {"cell_angstrom": [10.5, 10.5, 30.0], "elements": "O Si O Si O O O Si O O Si Si O O Si Si O Si O Si O O O O O O Si O O Si Si O Si O O O O O O O O O Si O Si Si Si Si O O O O O O O O Si Si O O O O Si Si O O Si O O O O Si O O Hf O Hf O O O O O O O Hf Hf O Hf O O O O O O O O O O O Hf O Hf O O O Hf Hf O Hf O Hf O O O O Hf O O O O O Hf Hf Hf O Hf O Hf O O O O O Hf Hf O Hf Hf Hf O Hf O Hf O O O Rb Rb O O O U Rb U O O Rb Rb O O Rb", "tags": "10011010111001110001011000111001110010000001100101111000100010110011111012112111111111122212211122222221211122212221212122211111222121122221112211111111111111111", "positions_angstrom": [[5.806, 0.85, 12.402], [8.084, 5.656, 6.792], [2.458, 1.23, 7.988], [0.192, 1.373, 12.157], [4.081, 6.126, 10.127], [4.621, 7.228, 5.697], [2.394, 2.854, 10.091], [8.967, 0.831, 7.376], [3.889, 7.083, 12.497], [6.674, 8.767, 11.131], [2.627, 3.19, 11.663], [7.81, 8.662, 6.993], [7.625, 8.585, 8.626], [8.384, 6.804, 10.804], [3.064, 6.234, 11.393], [7.347, 9.601, 9.896], [8.011, 5.58, 8.42], [2.859, 3.557, 5.959], [8.404, 7.239, 6.465], [7.712, 7.744, 11.888], [5.014, 1.647, 7.434], [10.108, 0.314, 13.223], [7.168, 3.042, 11.843], [6.356, 9.006, 6.361], [0.539, 3.223, 8.156], [4.599, 8.04, 8.16], [6.563, 1.709, 11.19], [9.111, 4.46, 10.554], [6.646, 6.822, 12.724], [5.016, 5.669, 6.111], [3.93, 6.607, 8.586], [7.58, 0.655, 10.516], [1.223, 7.378, 9.398], [2.422, 4.808, 11.835], [9.648, 1.973, 6.427], [4.716, 5.544, 7.689], [0.631, 0.474, 10.875], [10.43, 6.488, 9.144], [6.643, 5.344, 6.027], [5.637, 10.237, 8.95], [2.336, 6.854, 8.344], [2.965, 3.714, 7.57], [6.07, 1.26, 8.581], [4.074, 2.856, 12.241], [5.249, 7.278, 13.39], [10.417, 3.417, 6.638], [4.815, 8.59, 6.631], [9.085, 9.675, 13.924], [9.85, 0.458, 8.67], [9.045, 9.294, 10.418], [7.568, 10.353, 14.137], [1.598, 2.199, 12.518], [1.833, 7.198, 10.918], [3.967, 4.629, 5.364], [7.546, 1.38, 7.934], [0.984, 8.976, 9.236], [5.997, 10.377, 13.76], [3.644, 0.997, 6.846], [3.87, 9.921, 6.416], [9.304, 4.615, 6.407], [3.359, 7.489, 16.357], [1.226, 3.705, 5.655], [8.997, 5.837, 9.698], [8.61, 3.822, 11.989], [8.76, 9.914, 6.588], [3.258, 1.998, 5.599], [10.333, 9.996, 9.828], [5.298, 8.9, 13.658], [5.704, 2.189, 9.892], [9.864, 9.251, 15.208], [9.656, 2.57, 12.081], [2.073, 2.758, 8.522], [10.252, 5.63, 19.044], [3.563, 9.818, 22.573], [8.798, 4.23, 18.677], [6.65, 8.532, 18.588], [1.811, 8.704, 22.859], [1.816, 8.444, 20.799], [10.587, 3.136, 18.659], [6.995, 3.067, 18.65], [1.87, 0.656, 20.666], [1.82, 5.928, 20.457], [5.299, 3.243, 20.71], [1.716, 4.681, 16.988], [3.59, 1.864, 20.219], [3.52, 6.995, 20.26], [5.059, 0.734, 14.778], [10.562, 0.791, 23.962], [8.81, 4.888, 24.388], [5.309, 4.888, 24.395], [3.5, 10.94, 18.623], [8.813, 2.082, 24.336], [1.813, 10.142, 24.385], [5.242, 8.509, 20.756], [5.29, 5.991, 20.368], [3.549, 5.684, 18.572], [10.56, 9.818, 22.572], [8.81, 10.14, 24.387], [5.311, 7.331, 24.338], [3.562, 6.038, 23.964], [10.558, 2.041, 22.377], [3.563, 0.787, 23.964], [1.808, 7.332, 24.33], [7.432, 5.656, 19.137], [1.807, 2.084, 24.334], [10.58, 1.72, 20.144], [10.639, 7.23, 20.21], [8.745, 0.804, 20.084], [7.061, 0.789, 23.964], [3.564, 4.568, 22.573], [8.809, 3.452, 22.862], [8.799, 8.032, 20.655], [7.057, 4.569, 22.574], [3.563, 2.041, 22.382], [5.312, 10.139, 24.391], [1.727, 4.485, 19.033], [7.056, 7.292, 22.382], [1.835, 3.173, 20.651], [7.059, 9.82, 22.572], [0.526, 0.574, 18.524], [10.561, 7.29, 22.377], [8.81, 8.704, 22.861], [7.06, 6.037, 23.966], [1.841, 9.758, 19.191], [3.6, 3.218, 18.732], [4.841, 2.599, 14.071], [3.602, 3.516, 15.148], [5.084, 9.596, 19.087], [1.814, 4.89, 24.387], [3.562, 7.291, 22.38], [5.314, 2.082, 24.34], [5.151, 6.242, 14.615], [8.812, 7.329, 24.331], [5.352, 4.501, 18.97], [6.976, 7.295, 20.166], [10.562, 4.566, 22.572], [5.311, 8.701, 22.863], [1.813, 3.452, 22.86], [10.562, 6.038, 23.961], [0.482, 8.332, 18.632], [7.172, 1.942, 20.321], [8.786, 3.347, 20.66], [5.31, 3.451, 22.864], [7.06, 2.043, 22.38], [3.492, 8.42, 18.847], [5.514, 0.732, 20.158], [0.364, 3.93, 14.637], [8.781, 9.935, 17.589], [6.514, 3.435, 14.669], [5.621, 4.989, 16.916], [8.608, 4.456, 16.607], [3.396, 5.626, 16.128], [2.107, 1.772, 16.658], [7.146, 5.19, 15.315], [8.589, 4.727, 13.302], [8.76, 8.42, 12.915], [1.997, 8.714, 14.266], [10.385, 6.894, 16.446], [7.724, 6.868, 15.644], [2.17, 5.978, 14.673], [3.518, 10.016, 10.521]]}, "run_times": ["melt and quench of 2 cells with the learned potential PET-MAD, 64 runs (161 atoms): 2,244 to 7,553 s each on 4 vCPUs (AMD EPYC, Intel Xeon).", "r²SCAN relaxation, 122 runs (161 atoms): 326 to 2,683 s each on 16 vCPUs (AMD EPYC, Intel Xeon).", "HSE06 single point, 2 runs (161 atoms): 611 to 837 s each on 16 vCPUs (AMD EPYC)."]}